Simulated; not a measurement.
{"formula": "CaMgZnF6", "space_group": "P-31c", "property": "vacancy", "of": {"defect": "Ca vacancy", "charge": 0}, "method": {"name": "r²SCAN supercell, relaxed in a fixed cell", "program": "dft", "known_error": "In 25 pure metals the vacancy's energy was 0.3 eV from the measured one on average and up to 1.1 eV off, and five vacancies other than O's in compounds with a gap were 0.2 to 1.1 eV too low; no alloy or metallic compound was checked, and of magnetic compounds only two oxides, whose O vacancies were 0.3 and 0.9 eV too high."}, "notes": ["It is in a supercell of 72 atoms that repeats every 10.4 Å.", "In the compound the chemical potential of Ca is at most its element's, and wherever it is lower, the vacancy costs less by as much.", "Only the neutral defect was calculated, though in a crystal with a gap a charged one may cost less.", "The remaining notes are on the crystal's structure and ground state.", "The gap of a halide in r²SCAN is typically 25 to 35% too narrow, by our tests."], "caution": "Some of these results are doubtful; see the notes after them.", "structure": {"cell": {"a": 5.21, "c": 9.728}, "sites": [["Ca", "2b", 0, 0, 0], ["Mg", "2c", "1/3", "2/3", 0.25], ["Zn", "2d", "2/3", "1/3", 0.25], ["F", "12i", 0.0066, 0.3568, 0.1385]], "relaxed_in": "r²SCAN", "starting_structure": "a calculated one from the Alexandria database"}, "values": {"formation_energy_with_its_atom_put_in_its_element_eV": 14.48, "the_same_with_no_atom_moved_eV": 15.26, "element_as": "fcc Ca (space group Fm-3m)", "change_of_net_moment_muB": 2.0}, "ground_state": {"method": "r²SCAN", "program": "dft", "energy_above_hull_meV_per_atom": 21, "magnetic_order": "none"}, "notes_on_the_results": {"notes": ["Relaxing moves the nearest atoms: 6 F by 0.15 Å outwards.", "The crystal's gap in r²SCAN is 6.35 eV, and the vacancy leaves 2.0 empty states about 0.2 eV above the valence band. Its filled levels lie up to about 0.2 eV above the valence band.", "Many real oxides, nitrides and halides trap a hole on one or two anions beside a cation's vacancy, and a functional without exact exchange tends to spread it. So such a vacancy's empty levels may lie much deeper in the gap, and nothing here shows that it is a shallow acceptor.", "A learned potential (PET-OMat) gave DFT its first guess, and found no other low minimum by pushing the atoms around this vacancy. Two further starting structures for DFT had a new bond between two of the vacancy's anions. Those gave no clearly lower form."]}, "run_times": {"this_property": ["The learned potential PET-OMat, relaxations of a supercell with a vacancy (71 atoms, 1 defect position): 38 s on 16 vCPUs (AMD EPYC).", "r²SCAN relaxation in a fixed cell, 7 runs (6 k-points): from 20 s (72 atoms, 5 steps) to 50 s (71 atoms, spin-polarised, 4 steps) on 16 vCPUs, summing to 4.0 min.", "r²SCAN single point, 14 runs (71 atoms, spin-polarised): from 17 s (6 k-points) to 54 s (3×3×3 k-mesh) on 16 vCPUs, summing to 8.8 min.", "r²SCAN single point, 2 runs (18 atoms): 9 s (24 k-points) and 22 s (108 k-points) on 4 vCPUs (Intel Xeon).", "Together these used 3.6 vCPU-hours.", "Its runs, timed or not, include those on the perfect crystal, but not any shared ones behind its element's energy."]}}